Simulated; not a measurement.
{"molecule": "NClBr", "what": "The cross section and rate for the ionisation of bromochloronitrogen by electrons, with its polarisability, in the gas", "formula": "BrClN", "about": "Each species is calculated as one molecule in vacuum, in its lowest form found. Molecules are chosen to fill series, and some have never been made.", "series": ["The ions of MClBr, in the gas", "The ions of NBrX, in the gas", "The ions of NClX, in the gas", "The ions of NClₙBr, in the gas", "The ions of NCl₂₋ₙBrₙ, in the gas", "The ions of NClBrₙ, in the gas"], "method": {"structure": "The lowest form found of the neutral, a doublet, from starts that the learned potential OrbMol-v2 proposed. It was relaxed in ωB97X-D3(BJ), in PySCF.", "cross_section": "The binary-encounter-Bethe (BEB) model of Kim and Rudd (Phys. Rev. A 50, 3954), a formula with no fitted constant, on the binding and kinetic energies of Hartree–Fock orbitals from PySCF 2.15.1. Those are in def2-TZVP. The level with the largest share (77%) of the orbital that ωB97X-D3(BJ)'s ion lacks is moved to ωB97M-V's vertical ionisation energy, as is any that lies above that, and the others keep Hartree–Fock's energies, which are often too deep. The rates depend strongly on those levels, so they're rougher than the peak. It's the total over all the ions that a collision gives, but leaves out excitation followed by autoionisation. Orbitals of like energies are listed together. Atoms beyond Ne have that basis uncontracted, and SBKJC core potentials, after Huo and Kim (Chem. Phys. Lett. 319, 576). Ionisation from those cores is left out.", "on_G₀W₀'s_levels": "The same sum, on ωB97X-D3(BJ)'s orbitals in that basis, with their binding energies from PySCF's G₀W₀ (density-fitted, by analytic continuation), and with no level moved. Each estimates a band of the photoelectron spectrum, without spin–orbit coupling, though beyond about 20 eV a real band often breaks up into satellites. Levels that DFT puts deeper than 40 eV only keep DFT's energies, and are marked so. A level's make-up is Löwdin's, in the free atoms' orbitals. Each spin has levels of its own, which only roughly stand for the ion's multiplets.", "dipole_and_polarisability": "ωB97M-V without its VV10 term, in PySCF, with all electrons in x2c-TZVPPall and diffuse functions. The polarisability is the electronic part alone, from the dipole in small static fields."}, "checks_against_measurements": ["On 13 measured peak cross sections of main-group molecules (etchants, CO2 and halides of Si, Ga, Ge and Sn), BEB on Hartree–Fock's levels is off by a mean of 1.54 Å² (20.6%), and it misses the limits that were set beforehand (20% in values, 50% in their differences, and 85% of those with the right sign). Its mean signed error is -9.8%, and its largest is 3.71 Å². Its differences between related molecules are 38% off, and 10 of the 11 that are clearly not zero have the right sign. On those 13, BEB on G₀W₀'s levels is off by 22.7%, and misses the limits too. On 7 more (alcohols, oxides of nitrogen and C2H2), which are too few to judge, the two are off by 12.5% and 20.6%, or 16.1% and 19.5% with a rough value for SiMe4.", "The rates, and the cross sections away from the peak, aren't checked.", "On 240 measured photoelectron bands up to 20 eV, of 50 small closed-shell molecules with no metal (matched in order), G₀W₀ is off by a mean of 0.24 eV (1.6%) and at most 1.0 eV, which passes the limit of 3% that was set beforehand. On 58 measured first bands of closed shells, many with heavy atoms, G₀W₀ is off by a mean of 0.15 eV (1.3%) and at most 0.5 eV, which passes the limit of 3% that was set beforehand. Radicals' aren't checked.", "On 16 measured polarisabilities (of hydrides, halides, three metallocenes and OsO4), ωB97M-V is off by a mean of 0.31 Å³ (3.6%), which passes the limit of 6% that was set beforehand, as do its trends. It had no case like this one, so this counts as unchecked."], "vertical_ionisation_energy_eV": {"ωB97M-V": 9.99, "PBE0-D3(BJ)": 10.04, "r²SCAN-D4": 9.89, "B2GP-PLYP-D3(BJ)": 9.86, "CCSD(T)": 9.83}, "Hartree–Fock_orbitals_[binding_eV,kinetic_eV,electrons]": [[11.5, 30.2, 2, "moved to the ionisation energy"], [11.7, 22.7, 1], [12.0, 26.5, 1], [12.1, 19.9, 1], [12.3, 32.2, 1], [13.1, 25.6, 1], [14.3, 21.9, 1], [15.9, 28.0, 1], [16.6, 31.2, 2], [17.2, 33.3, 1], [18.3, 40.2, 1], [23.9, 37.8, 1], [25.7, 33.6, 1], [29.7, 17.5, 2], [34.1, 27.3, 1], [35.9, 38.2, 1], [427.4, 602.4, 2]], "BEB_cross_section_Å²": {"10 eV": 0.00107, "12 eV": 0.294, "15 eV": 1.35, "20 eV": 3.28, "30 eV": 5.94, "50 eV": 8.09, "70 eV": 8.5, "100 eV": 8.19, "200 eV": 6.39, "500 eV": 3.69, "1000 eV": 2.22}, "its_peak": {"eV": 71, "Å²": 8.5}, "BEB_rate_coefficient_for_Maxwellian_electrons_m³_per_s": {"kT = 2 eV": {"value": 2.1e-16, "with_the_methods'_highest_and_lowest_ionisation_energies": [2e-16, 2.2e-16]}, "kT = 3 eV": {"value": 1.8e-15, "with_the_methods'_highest_and_lowest_ionisation_energies": [1.7e-15, 1.8e-15]}, "kT = 5 eV": {"value": 1.2e-14, "with_the_methods'_highest_and_lowest_ionisation_energies": [1.2e-14, 1.2e-14]}, "kT = 10 eV": {"value": 6e-14, "with_the_methods'_highest_and_lowest_ionisation_energies": [6e-14, 6.1e-14]}}, "on_G₀W₀'s_levels": {"G₀W₀_levels_[binding_eV,kinetic_eV,electrons,make-up]": [[10.2, 38.8, 1, "40% N 2p, 38% Br 4p"], [10.9, 33.5, 1, "48% Br 4p, 24% N 2p"], [11.2, 28.7, 1, "71% Br 4p"], [11.5, 25.2, 1, "48% Br 4p, 47% Cl 3p"], [11.6, 20.8, 1, "70% Br 4p, 28% Cl 3p"], [11.6, 28.9, 1, "60% Cl 3p, 27% Br 4p"], [12.3, 23.2, 1, "51% Br 4p, 45% Cl 3p"], [13.9, 23.6, 1, "57% Cl 3p, 24% N 2p"], [14.7, 29.1, 1, "41% Cl 3p, 33% N 2p"], [15.2, 31.8, 2, "46% N 2p, 35% Cl 3p"], [16.0, 31.5, 1, "33% N 2p, 30% Cl 3p"], [16.3, 32.9, 1, "35% N 2p, 30% Cl 3p"], [21.4, 38.0, 1, "32% N 2s, 25% Cl 3s"], [22.2, 37.3, 1, "29% N 2s, 27% Cl 3s"], [25.8, 17.1, 2, "54% Br 4s, 30% Cl 3s"], [29.4, 29.7, 1, "36% N 2s, 35% Cl 3s"], [30.2, 33.7, 1, "43% N 2s, 30% Cl 3s"], [395.6, 601.7, 2, "100% N 1s", "DFT's"]], "BEB_cross_section_Å²": {"12 eV": 0.269, "15 eV": 1.42, "20 eV": 3.6, "30 eV": 6.5, "50 eV": 8.81, "70 eV": 9.21, "100 eV": 8.85, "200 eV": 6.88, "500 eV": 3.96, "1000 eV": 2.38}, "its_peak": {"eV": 70, "Å²": 9.21}, "BEB_rate_coefficient_for_Maxwellian_electrons_m³_per_s": {"kT = 2 eV": 2e-16, "kT = 3 eV": 1.8e-15, "kT = 5 eV": 1.3e-14, "kT = 10 eV": 6.5e-14}, "agreement": "Its first level, at 10.20 eV, is 2% above ωB97M-V's vertical ionisation energy without its spin–orbit shift. Its peak is 8% above that on Hartree–Fock's levels, and its rate at kT = 3 eV is 5% above theirs."}, "in_ωB97M-V": {"dipole_moment_D": 0.85, "mean_polarisability_Å³": 7.21}, "atoms_in_ωB97X-D3(BJ)_Å": "N 0.000 0.000 0.000; Cl -0.354 0.469 1.568; Br 1.461 -1.127 -0.035", "run_times": ["ωB97X-D3(BJ) relaxations of a neutral species, with its vibrations, and its single points in four functionals and with spin–orbit coupling, and its ions at that structure, its Hartree–Fock orbitals and its dipole in small fields, in PySCF (3 atoms): 214 s on 4 vCPUs (AMD EPYC).", "ωB97X-D3(BJ) single points of a neutral and its cation, with the neutral's Hartree–Fock orbitals and G0W0 levels, in PySCF (3 atoms): 37 s on 4 vCPUs (AMD EPYC)."]}